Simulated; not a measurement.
{"formula": "Mn2VAl", "space_group": "Fm-3m", "property": "relaxed structure and formation energy", "method": {"name": "r²SCAN", "program": "dft", "known_error": "On magnetic metals in our tests, it missed measured formation enthalpies by 0.08 eV per atom and volumes by 2% on average."}, "notes": ["A learned potential took the relaxation's first steps, and DFT finished it. No distortion of lower symmetry was looked for, except any that an order of spins or orbitals brings, so the crystal may be unstable against one.", "The hull is built from a list of measured and predicted phases of these elements, in the same method. Most of those were relaxed by a learned potential and then loosely by DFT, which in a few left the potential's cell as it was.", "In our tests the cohesive energies of 22 transition metals missed by 0.4 eV per atom on average, and a compound carries its elements' errors in proportion.", "The states at the Fermi level are averaged over about 0.1 eV.", "Our list of phases has no other structure of this formula, so none was compared.", "r²SCAN can give a metal moments that are too large, or that the real one lacks, and can choose the wrong order.", "r²SCAN's large moments on Mn made several metals' volumes over 5% too large in our tests."], "values": {"formation_energy_eV_per_atom": -0.359, "energy_above_hull_meV_per_atom": 0, "cohesive_energy_eV_per_atom": 4.04, "band_gap_eV": 0.0, "states_at_fermi_level_per_eV_per_atom": 0.42, "unenhanced_sommerfeld_coefficient_mJ_per_K2_per_mol_of_atoms": 0.99, "density_g_per_cm3": 5.62, "volume_Å3_per_atom": 13.87, "magnetic_order": "ferrimagnetic", "kind_of_order_is_decided_in_this_method": true, "net_moment_μB_per_formula_unit": 4.18, "dimensions_of_bonding": 3, "is_polar": false, "nearest_neighbours_Å": {"Mn–Al": 2.62, "Mn–V": 2.62}, "neighbours": {"Mn": "4 V at 2.62 Å, 4 Al at 2.62 Å and 6 Mn at 3.03 Å", "V": "8 Mn at 2.62 Å and 6 Al at 3.03 Å", "Al": "8 Mn at 2.62 Å and 6 V at 3.03 Å"}, "lowest_mixture_of_other_formulas": [{"formula": "V3Mn9Al4", "space_group": "R-3m", "share_of_atoms": 0.5, "formation_energy_eV_per_atom": -0.319, "structure_is_from": "the Materials Project"}, {"formula": "V5Mn7Al4", "space_group": "R3m", "share_of_atoms": 0.5, "formation_energy_eV_per_atom": -0.335, "structure_is_from": "the Materials Project"}], "energy_above_that_mixture_meV_per_atom": -32}, "measured": ["The measured magnetic order is ferrimagnetic, by neutron diffraction (quoted by Şaşıoğlu et al., arXiv:cond-mat/0504679, 2005).", "The measured net moment is 1.94 μB per formula unit, at 5 K, by magnetisation measurements (quoted by Şaşıoğlu et al., arXiv:cond-mat/0504679, 2005).", "The measured ordered moment of its Mn atoms is 1.5 ± 0.3 μB, by neutron diffraction (quoted by Şaşıoğlu et al., arXiv:cond-mat/0504679, 2005).", "The measured ordered moment of its V atoms is 0.9 μB, by neutron diffraction (quoted by Şaşıoğlu et al., arXiv:cond-mat/0504679, 2005).", "The measured Curie temperature is about 760 K, by magnetisation measurements (quoted by Şaşıoğlu et al., arXiv:cond-mat/0504679, 2005).", "A real order can be non-collinear, or repeat over a longer distance than any of the few arrangements that are calculated.", "A measured moment includes the orbital part, which a calculation without spin–orbit coupling leaves out.", "An ordered moment that is measured by neutrons includes the orbital part, and in an antiferromagnet is lowered by zero-point fluctuations of the spins, while a calculated one is the spin within a sphere.", "Measured: saturation moment per atom 0.455 μB (L2_1).", "Measured: saturation moment per atom 0.485 μB (L21, 5 K)."], "structure": {"cell": {"a": 6.055}, "sites": [["Mn", "8c", 0.25, 0.25, 0.25], ["V", "4a", 0, 0, 0], ["Al", "4b", 0.5, 0.5, 0.5]], "relaxed_in": "r²SCAN", "before_relaxation": {"source": "a calculated one from the Materials Project", "space_group": "Fm-3m", "cell": {"a": 6.061}, "sites": [["Mn", "8c", 0.25, 0.25, 0.25], ["V", "4a", 0, 0, 0], ["Al", "4b", 0.5, 0.5, 0.5]]}}, "notes_on_the_results": {"notes": ["The formation energy is relative to antiferromagnetic δ-Mn (lower in r²SCAN than its usual form), bcc V and fcc Al.", "The relaxed crystal is itself among the listed phases, one from the Materials Project, and the Materials Project or the COD lists a sample in its space group."]}, "run_times": {"relaxation_and_ground_state": ["r²SCAN single point, 10 runs (spin-polarised): from 6 s (4 atoms, 9×9×9 k-mesh, light settings) to 53 s (8 atoms, 864 k-points) on 4 vCPUs, summing to 3.4 min.", "r²SCAN relaxation, with its SCF unconverged (4 atoms, 9×9×9 k-mesh, spin-polarised, 1 step): 39 s on 4 vCPUs (AMD EPYC).", "r²SCAN relaxation, 3 runs (spin-polarised): from 13 s (4 atoms, 16×16×16 k-mesh, 4 steps) to 57 s (8 atoms, 392 k-points, 7 steps) on 16 vCPUs (AMD EPYC), summing to 1.7 min.", "r²SCAN single point with band energies (4 atoms, 16×16×16 k-mesh, bands at 132 k-points, spin-polarised): 29 s on 4 vCPUs (AMD EPYC).", "Together these used 45 vCPU-minutes."]}}